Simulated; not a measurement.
{"material": "amorphous Al₃₂Hf₂₄Sc₂₂Si₂₂ oxide", "family": "amorphous high-κ oxides", "design": {"base": "Al", "second": "Hf", "second_percent": 24, "third": "Si", "third_percent": 22, "fourth": "Sc", "fourth_percent": 22, "nitrogen": 0}, "nominal_atomic_percent": {"Al": 11.72, "Hf": 8.79, "O": 63.37, "Sc": 8.06, "Si": 8.06}, "method": "One cell of this glass, which learned potentials quenched from the melt and DFT then relaxed. One cell's values scatter about the glass's. Springs kept the hot anions from pairing. So fast a quench leaves more disorder than a real glass has, and the composition may really crystallise or unmix. VASP then calculated the cells in r²SCAN+rVV10 at one k-point, without spin. A cell counts as relaxed if no force is over 0.15 eV/Å. A learned potential proposes how the ions follow a strain or a field, and directions in which it slides are pinned. That can leave one cell's modulus a fifth too high. The moduli are Voigt's averages, an upper bound. Neighbours are counted within 1.32 times the cation's usual distance to its three nearest anions, and their means are over the cations. The mean bond length averages each kind of bond's median. The formation energy is from the elements' crystals and molecules, whose runs had their own cutoff and k-meshes, with no correction. The electrons' responses are plain r²SCAN's. The spectrum is of independent electrons on a finer mesh, with the empty bands raised by HSE06's shift. Tauc's line is fitted where α is 30,000 to 200,000 per cm, and no gap is given where it ends well below the cells' lowest transitions. The index is at 633 nm, from ε∞ in a finite field, with that spectrum's dispersion.", "check_against_measurements": {"summary": "Against measurements on dense films and bulk glasses of oxides and oxynitrides, this method's mean error, and its root-mean-square error in a change, were: density 1% low and 5% (45 cases); Young's modulus 18% low and 21% (29 cases); index 1% high and 3% (34 cases); dielectric constant κ 3% low and 37% (76 cases); Tauc gap 13% low and 23% (31 cases, and 1 with no value). Over amorphous materials of all sorts, they were 1% high and 2% for 50 bond lengths, and 1% high and 13% for 53 coordination numbers. No formation energy or thermal conductivity was compared.", "properties": {"density": {"bar": "met", "least_change_taken_as_resolved": "12%"}, "Young's modulus": {"bar": "missed, with an error in a change of 21% (23% among films), against a bar of 11% and 64% for predicting no change", "least_change_taken_as_resolved": "26%"}, "refractive index": {"bar": "missed, with an error in a change of 4.1% among films, against a bar of 3.5% and 19% for predicting no change", "least_change_taken_as_resolved": "7%"}, "dielectric constant κ": {"bar": "missed, with an error in a change of 37% (45% among films), against a bar of 15% and 90% for predicting no change", "least_change_taken_as_resolved": "57%"}, "Tauc gap": {"bar": "missed, with an error in a change of 23%, against a bar of 9% and 39% for predicting no change", "least_change_taken_as_resolved": "26%"}, "mean bond length": {"bar": "missed, with an error in a change of 2.7% among films, against a bar of 2% and 22% for predicting no change", "least_change_taken_as_resolved": "4%"}, "mean coordination number": {"bar": "missed, with an error in a change of 13% (15% among films), against a bar of 10% and 69% for predicting no change", "least_change_taken_as_resolved": "17%"}}}, "atoms_in_the_cell": {"Al": 12, "Hf": 9, "O": 64, "Sc": 8, "Si": 8}, "density_g_per_cm3": 5.057, "youngs_modulus_gpa": 154.534, "mean_coordination": 5.351, "mean_bond_length_angstrom": 1.951, "formation_energy_ev_per_atom": -3.405, "static_dielectric_constant": 12.428, "refractive_index": 1.867, "tauc_gap_ev": 5.996, "bulk_modulus_gpa": 113.877, "shear_modulus_gpa": 60.657, "electronic_dielectric_constant": 3.408, "hse06_gap_between_levels_at_gamma_ev": 5.962, "failures": [], "structure_from_the_learned_potential": {"cubic_cell_side_angstrom": 10.528, "positions_angstrom": {"Al": [[2.951, 9.491, 5.245], [7.795, 3.835, 2.45], [1.216, 1.202, 0.174], [5.628, 8.906, 0.278], [7.551, 2.82, 5.081], [1.562, 4.443, 6.362], [1.34, 7.781, 7.086], [7.648, 7.085, 7.394], [9.983, 3.019, 10.476], [7.194, 6.049, 4.67], [6.965, 9.501, 8.384], [0.807, 7.367, 10.338]], "Hf": [[2.296, 4.679, 0.274], [7.129, 3.636, 8.417], [0.948, 9.407, 2.437], [7.296, 6.404, 10.39], [9.392, 1.312, 2.876], [4.035, 2.384, 4.644], [9.15, 10.025, 5.662], [2.095, 6.523, 3.623], [4.525, 5.705, 6.446]], "O": [[10.524, 6.403, 4.023], [6.762, 7.769, 8.808], [8.044, 8.874, 6.999], [8.276, 7.454, 4.517], [0.447, 5.504, 10.154], [0.279, 3.614, 7.133], [6.08, 6.589, 3.392], [1.231, 7.361, 1.789], [4.475, 9.299, 4.324], [6.415, 6.367, 6.232], [7.622, 1.699, 8.488], [8.188, 5.376, 1.538], [2.62, 2.736, 3.266], [3.188, 3.67, 6.459], [8.646, 9.615, 9.611], [0.626, 0.818, 1.785], [9.332, 7.254, 0.055], [2.747, 4.198, 8.879], [3.943, 3.617, 0.625], [2.881, 10.015, 2.186], [7.298, 8.259, 0.861], [9.124, 6.263, 6.522], [6.287, 4.576, 10.188], [7.391, 9.977, 4.446], [7.946, 3.619, 6.663], [4.177, 6.697, 8.11], [0.651, 8.011, 8.668], [8.938, 2.819, 1.32], [1.198, 2.968, 0.269], [3.648, 5.796, 2.485], [6.294, 2.203, 0.547], [8.49, 10.396, 1.528], [1.282, 6.03, 7.028], [5.572, 9.995, 7.28], [10.086, 1.337, 9.824], [2.622, 6.723, 10.232], [4.862, 4.531, 4.544], [10.471, 2.837, 3.638], [8.719, 1.476, 5.57], [5.24, 7.005, 0.179], [3.997, 1.792, 8.356], [10.228, 10.247, 3.918], [5.204, 4.084, 7.754], [3.314, 6.653, 5.25], [7.981, 5.7, 8.578], [1.91, 8.552, 4.103], [1.166, 4.8, 2.21], [5.905, 2.142, 5.478], [5.891, 4.216, 2.202], [5.463, 9.409, 1.968], [0.007, 8.293, 5.903], [3.381, 0.717, 5.591], [2.576, 9.024, 6.896], [0.213, 9.166, 0.419], [1.961, 0.239, 9.463], [9.163, 3.664, 9.112], [7.665, 2.262, 3.335], [9.315, 8.255, 2.28], [10.245, 0.266, 7.171], [4.803, 1.074, 3.32], [4.081, 8.887, 9.709], [6.222, 10.259, 9.848], [1.64, 4.636, 4.629], [7.801, 4.507, 4.177]], "Sc": [[9.931, 6.278, 1.944], [7.71, 0.959, 10.422], [3.683, 10.374, 8.281], [9.453, 2.138, 7.43], [10.081, 5.271, 8.22], [7.346, 8.667, 2.949], [5.76, 0.102, 5.434], [0.08, 9.991, 8.946]], "Si": [[4.024, 7.26, 9.612], [5.047, 5.349, 3.13], [5.516, 3.557, 0.7], [9.705, 7.061, 5.234], [8.971, 8.883, 0.639], [3.764, 3.303, 8.027], [1.291, 3.622, 3.371], [4.328, 10.121, 2.863]]}}, "structure_relaxed_by_dft": {"cubic_cell_side_angstrom": 10.513, "positions_angstrom": {"Al": [[2.951, 9.453, 5.247], [7.793, 3.832, 2.453], [1.217, 1.181, 0.242], [5.63, 8.914, 0.287], [7.51, 2.822, 5.083], [1.557, 4.442, 6.363], [1.334, 7.763, 7.086], [7.623, 7.068, 7.393], [9.974, 3.009, 10.496], [7.184, 6.055, 4.659], [6.965, 9.527, 8.377], [0.814, 7.357, 10.331]], "Hf": [[2.3, 4.672, 0.288], [7.082, 3.522, 8.518], [0.925, 9.382, 2.458], [7.291, 6.435, 10.362], [9.339, 1.304, 2.968], [4.018, 2.38, 4.65], [9.142, 9.993, 5.672], [2.106, 6.5, 3.612], [4.536, 5.686, 6.451]], "O": [[0.004, 6.399, 4.009], [6.759, 7.783, 8.807], [8.023, 8.855, 6.989], [8.272, 7.456, 4.502], [0.447, 5.477, 10.141], [0.269, 3.62, 7.14], [6.072, 6.549, 3.366], [1.232, 7.34, 1.774], [4.463, 9.268, 4.31], [6.401, 6.382, 6.21], [7.683, 1.556, 8.397], [8.177, 5.36, 1.525], [2.593, 2.715, 3.276], [3.169, 3.641, 6.446], [8.655, 9.601, 9.596], [0.6, 0.814, 1.851], [9.349, 7.247, 0.061], [2.751, 4.206, 8.868], [3.928, 3.554, 0.622], [2.876, 9.98, 2.157], [7.313, 8.263, 0.861], [9.091, 6.24, 6.503], [6.152, 4.749, 10.096], [7.386, 9.981, 4.443], [7.873, 3.553, 6.71], [4.19, 6.688, 8.111], [0.659, 8.012, 8.668], [8.92, 2.799, 1.355], [1.201, 2.957, 0.289], [3.64, 5.742, 2.449], [6.401, 2.423, 0.1], [8.471, 10.385, 1.554], [1.262, 6.021, 7.025], [5.547, 9.974, 7.293], [10.061, 1.31, 9.895], [2.624, 6.712, 10.219], [4.862, 4.49, 4.518], [10.421, 2.86, 3.657], [8.756, 1.493, 5.447], [5.231, 7.057, 0.216], [4.008, 1.789, 8.353], [10.194, 10.186, 3.937], [5.204, 4.059, 7.724], [3.32, 6.621, 5.239], [7.972, 5.682, 8.567], [1.907, 8.528, 4.105], [1.155, 4.794, 2.216], [5.883, 2.114, 5.479], [5.9, 4.179, 2.139], [5.481, 9.413, 1.978], [10.511, 8.275, 5.913], [3.39, 0.686, 5.6], [2.577, 8.994, 6.898], [0.229, 9.174, 0.428], [1.955, 0.257, 9.472], [9.111, 3.62, 9.135], [7.583, 2.268, 3.319], [9.324, 8.247, 2.284], [10.227, 0.282, 7.159], [4.777, 1.073, 3.316], [4.078, 8.902, 9.689], [6.247, 10.267, 9.871], [1.639, 4.637, 4.63], [7.79, 4.501, 4.189]], "Sc": [[9.922, 6.259, 1.937], [7.796, 0.947, 10.382], [3.664, 10.363, 8.259], [9.416, 2.148, 7.347], [10.034, 5.248, 8.221], [7.358, 8.688, 2.938], [5.73, 0.086, 5.436], [0.1, 9.999, 8.939]], "Si": [[4.024, 7.272, 9.608], [5.046, 5.303, 3.1], [5.499, 3.642, 0.598], [9.696, 7.039, 5.226], [8.98, 8.877, 0.645], [3.755, 3.295, 8.011], [1.275, 3.617, 3.381], [4.314, 10.102, 2.853]]}}, "run_times": ["melt and quench on the learned potential PET-MAD-S 1.6 (with VASP's single points, to correct its pressure), 6 runs (98 to 101 atoms): 6,286 to 6,634 s each on 4 vCPUs (AMD EPYC).", "r²SCAN+rVV10 relaxation in VASP, 6 runs (98 to 101 atoms): 218 to 875 s each on 16 vCPUs (AMD EPYC, Intel Xeon).", "r²SCAN response to a field in VASP, 4 runs (101 atoms): 653 to 1,976 s each on 16 vCPUs (AMD EPYC, Intel Xeon).", "r²SCAN+rVV10 force constants in VASP, 4 runs (101 atoms): 565 to 839 s each on 16 vCPUs (AMD EPYC, Intel Xeon).", "r²SCAN+rVV10 elastic constants in VASP, 6 runs (98 to 101 atoms): 754 to 1,399 s each on 16 vCPUs (AMD EPYC, Intel Xeon).", "HSE06 levels in VASP, 4 runs (101 atoms): 194 to 240 s each on 16 vCPUs (AMD EPYC, Intel Xeon).", "r²SCAN optical spectrum in VASP, 4 runs (101 atoms): 527 to 787 s each on 16 vCPUs (AMD EPYC, Intel Xeon)."]}